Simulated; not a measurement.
{"formula": "MnSbPoO6", "space_group": "Cc", "property": "band gap", "method": {"name": "HSE06, without phonons or spin–orbit coupling, but for the values that name the coupling", "program": "dft", "known_error": "In our tests on 44 magnetic insulators of 3d metals, HSE06 missed the measured gap, mostly an edge of absorption, by 0.7 eV on average, and was usually too wide."}, "notes": ["The least direct gap is taken within one spin.", "HSE06's band edges were sought on its k-mesh, at points where the ground state's bands lie at or near their edges, and where its own levels pointed to a narrower gap. So a place that symmetry doesn't fix is usually taken from those bands, and is only rough.", "Excitations within a partly filled d shell can absorb light far below this gap.", "That is with the moments along c, and is only an estimate, since a magnet's band edges may be other states in the two methods.", "Coordinates of k are in the reciprocal axes of the conventional cell.", "The remaining notes are on the crystal's structure and ground state.", "Nearly all the compounds of Po from which the hull is built are copies of like elements' compounds, so a missing competing phase is likelier than usual.", "r²SCAN+U can choose the wrong magnetic order, or give one to a crystal that really has none.", "With a U, an order of the d orbitals can distort a crystal far more than it really does."], "structure": {"cell": {"a": 5.169, "b": 9.152, "c": 9.561, "beta": 91.11}, "sites": [["Mn", "4a", 0, 0.1642, 0], ["Sb", "4a", 0.0003, 0.1666, 0.5002], ["Po", "4a", 0.483, 0.0038, 0.2502], ["O", "4a", 0.1479, 0.0134, 0.3757], ["O", "4a", 0.1709, 0.3126, 0.8926], ["O", "4a", 0.1756, 0.321, 0.3927], ["O", "4a", 0.311, 0.1671, 0.6237], ["O", "4a", 0.3209, 0.1785, 0.1143], ["O", "4a", 0.3614, 0.4973, 0.6025]], "relaxed_in": "r²SCAN+U (U = 1.7 eV on Mn)", "starting_structure": "a guess, made by putting other elements into another crystal's structure, with its cell estimated from like compounds, by learned potentials and a fit to DFT's volumes"}, "values": {"band_gap_eV": 2.56, "gap_type": "indirect", "valence_top_at": "near k = (0.26, 0.56, −0.4)", "conduction_bottom_at": "zone-boundary point k = (0, 1, 0)", "least_direct_gap_eV": 2.7, "least_direct_gap_at": "near k = (0.26, 0.56, −0.4)", "band_gap_with_spin_orbit_eV": 2.35, "sizes_of_the_largest_moments_within_atomic_spheres_μB": {"Mn": 3.33}}, "ground_state": {"method": "r²SCAN+U", "program": "dft", "energy_above_hull_meV_per_atom": 25, "band_gap_eV": 1.32, "band_gap_with_spin_orbit_eV": 1.1, "magnetic_order": "ferromagnetic"}, "notes_on_the_results": {"notes": ["Both edges belong to the majority spin.", "The gap with spin–orbit coupling is HSE06's, less the 0.21 eV that the coupling takes from the gap in r²SCAN+U on this structure.", "The remaining notes are on the crystal's structure and ground state.", "The crystal's relaxation began in space group P-31c with 18 atoms in the primitive cell, and didn't keep that symmetry."]}, "run_times": {"this_property": ["HSE06 single point with band energies (18 atoms, 32 k-points, bands at 6 k-points, spin-polarised): 2.2 min on 16 vCPUs (Intel Xeon)."]}}